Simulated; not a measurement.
{"title": "W dissolved in Nb₄N₃", "series": ["Guests in Nb₄N₃, between the sites", "Guests in Nb₄N₃, on the Nb site", "W in conducting nitrides, between the sites", "W in conducting nitrides, on a metal's site"], "method": "Plane-wave PAW DFT in our DFT code, in a neutral periodic cell of the ideal crystal, of fixed size, at 0 K, with no zero-point energy or spin–orbit coupling. The learned potential PET-OMat-S 1.0 proposed starting structures, and gives none of the values. r²SCAN relaxed them with quicker settings: a 2×2×2 k-mesh, a smearing of 0.2 eV, coarser grids, larger cores for a host's late metals, and plane waves that fade out around 390 eV. r²SCAN's energies are single points at those structures, on a 6×6×6 mesh (interpolated from a coarser one) with that cutoff at 510 eV and a search for lower electronic and magnetic states, and are extrapolated from a smearing of 0.1 eV to none. PBEsol, RPBE and optB86b-vdW gave single points on the coarse mesh, with spin only where r²SCAN has moments and with those structures stretched to each one's own lattice, and take r²SCAN's correction for the mesh.", "definitions": "A solution energy is that of putting one guest atom in the crystal, and is positive where that costs energy. The guest comes from body-centred cubic W. A removed host atom goes to a reservoir at either of two limits. Each is where the host meets that pure element (body-centred cubic Nb; N₂ gas) or, if that comes first, where the other element's vacancies cost nothing. Each method has its own limits, which are named as in r²SCAN. These are outer bounds, which ignore antisites, the host's other compounds and any that the guest would form. A relaxation volume is by how much the defect would swell the crystal at a fixed shape (which the bulk modulus also assumes), from the cell's pressure. The strain energy is roughly what that swelling would take off the solution energy, and hasn't been taken off. A route's highest saddle includes the making of any vacancy, and so is its activation energy in equilibrium, along its easiest direction. Routes and sites that aren't listed aren't compared, and may be lower.", "known_errors": "These solution energies haven't been checked against measurements. Interstitials' barriers in compounds haven't been checked against measurements. In compounds, activation energies were on average 51% off the measured ones, and 9 of 10 were too high. That misses our mark for the values. In tests, a final mesh 1.6 times as dense moved 9 solution energies by 0.03 eV on average (0.9% of their size, and 0.06 eV at most). Cells of twice the size moved 15 solution energies by 0.05 eV on average (1.4% of their size, and 0.19 eV at most). VASP in our DFT code's place moved 9 solution energies by 0.01 eV on average (0.3% of their size, and 0.03 eV at most).", "doubts": ["Some of these results are doubtful; see the notes after them."], "host": {"name": "Nb₄N₃", "structure": "Nb₄N₃ type, which is rock salt with ordered vacancies on a quarter of the nitrogen sites", "space_group": "I4/mmm (139)", "r²SCAN lattice constants, Å": [4.396, 4.396, 8.615], "r²SCAN bulk modulus, GPa": 299, "supercell": "112 sites, at least 12.31 Å from their images", "formation energy, eV per atom": {"r²SCAN": -1.13, "PBEsol": -1.17, "RPBE": -0.84, "optB86b-vdW": -1.16}, "r²SCAN mean Bader charges, e": {"Nb": 1.36, "N": -1.82}, "r²SCAN chemical potentials, in eV from the pure elements'": {"Nb-rich (where N vacancies cost nothing)": {"Nb": -0.1, "N": -2.51}, "N-rich (where Nb vacancies cost nothing)": {"Nb": -1.73, "N": -0.34}}}, "sites": {"on the Nb site": {"solution energy, eV": {"against pure Nb": {"r²SCAN": 1.5, "PBEsol": 1.31, "RPBE": 1.36, "optB86b-vdW": 1.33}, "Nb-rich (where N vacancies cost nothing)": {"r²SCAN": 1.4, "PBEsol": 1.3, "RPBE": 1.29, "optB86b-vdW": 1.31}, "N-rich (where Nb vacancies cost nothing)": {"r²SCAN": -0.23, "PBEsol": -0.74, "RPBE": -0.08, "optB86b-vdW": -0.7}}, "agreement": "r²SCAN, PBEsol, RPBE and optB86b-vdW put its value against pure Nb from 1.31 to 1.50 eV, a spread of 13% of r²SCAN's value.", "in r²SCAN": {"guest's nearest atoms' distances, Å": {"N": [2.11, 2.12, 2.15, 2.16]}, "guest's Bader charge, e": 0.91, "guest's Bader volume, Å³": 15.2, "guest's moment, μB": 0.0, "relaxation volume, Å³": -2.1, "those distances in the perfect crystal, Å": {"N": [2.15, 2.15, 2.2, 2.2]}, "guest's distance from the site, Å": 0.01, "largest move of a host atom, Å": 0.04, "strain energy of the fixed cell, eV": 0.0, "atoms around the guest (x y z from it, Å)": "N 0.00 0.00 2.11; N 0.00 0.00 -2.12; N 2.15 0.00 -0.01; N -2.16 0.00 -0.01; Nb 0.00 2.19 2.05; Nb 0.00 -2.20 2.05; Nb 0.00 2.19 -2.07; Nb 0.00 -2.20 -2.07; Nb 2.18 2.19 -0.01; Nb -2.18 2.19 -0.01; Nb 2.18 -2.19 -0.01; Nb -2.18 -2.19 -0.01; Nb 2.21 0.00 2.22; Nb -2.21 0.00 2.22; Nb 2.20 0.00 -2.24; Nb -2.21 0.00 -2.24", "each Wyckoff site's energy over the lowest, with the quicker settings, eV": [["4c", 0.0], ["4e", 0.49]]}}, "added, as an interstitial": {"solution energy, eV": {"r²SCAN": 8.05, "PBEsol": 7.85, "RPBE": 7.63, "optB86b-vdW": 7.7}, "agreement": "r²SCAN, PBEsol, RPBE and optB86b-vdW put it from 7.63 to 8.05 eV, a spread of 5% of r²SCAN's value.", "in r²SCAN": {"form": "The guest lies off the sites, 1.75 Å from the nearest.", "guest's nearest atoms' distances, Å": {"N": [2.25, 2.25, 2.29], "Nb": [2.37, 2.37, 2.39, 2.7, 2.79, 2.79, 2.91]}, "guest's Bader charge, e": -0.02, "guest's Bader volume, Å³": 15.0, "guest's moment, μB": 0.0, "relaxation volume, Å³": 19.5, "atoms around the guest (x y z from it, Å)": "N -1.54 -0.56 1.55; N 0.56 1.54 1.55; N -1.58 1.58 -0.51; Nb -2.12 -0.76 -0.73; Nb 0.76 2.12 -0.73; Nb 0.88 -0.88 2.03; Nb 0.50 -0.50 -2.61; Nb 0.51 -2.70 -0.50; Nb 2.70 -0.51 -0.50; Nb -1.64 1.64 1.76; N -1.75 -0.60 -2.77; N 0.60 1.75 -2.77; N -1.71 -2.83 -0.51; N 2.83 1.71 -0.51; N 0.56 -2.89 1.66; N 2.89 -0.56 1.67", "strain energy of the fixed cell, eV": 0.27}}}, "compared": {"Nb-rich (where N vacancies cost nothing)": {"lowest of these sites": {"r²SCAN": "Nb site", "PBEsol": "Nb site", "RPBE": "Nb site", "optB86b-vdW": "Nb site"}, "each route's highest saddle over the guest on its lowest site, eV": {"as an interstitial": {"r²SCAN": 9.34, "PBEsol": 9.37, "RPBE": 8.84, "optB86b-vdW": 9.14}, "by Nb vacancies": {"r²SCAN": 5.28, "PBEsol": 5.84, "RPBE": 4.82, "optB86b-vdW": 5.57}}, "lowest of these routes": {"r²SCAN": "by Nb vacancies", "PBEsol": "by Nb vacancies", "RPBE": "by Nb vacancies", "optB86b-vdW": "by Nb vacancies"}}, "N-rich (where Nb vacancies cost nothing)": {"lowest of these sites": {"r²SCAN": "Nb site", "PBEsol": "Nb site", "RPBE": "Nb site", "optB86b-vdW": "Nb site"}, "each route's highest saddle over the guest on its lowest site, or in a pair with a vacancy where that lies lower, eV": {"as an interstitial": {"r²SCAN": 11.09, "PBEsol": 11.41, "RPBE": 10.33, "optB86b-vdW": 11.23}, "by Nb vacancies": {"r²SCAN": 3.78, "PBEsol": 3.8, "RPBE": 3.57, "optB86b-vdW": 3.64}}, "such a pair's depth under the lowest site, with its vacancy paid for and with no clusters, eV": {"on Nb sites": {"r²SCAN": 0.13, "PBEsol": -0.04, "RPBE": 0.12, "optB86b-vdW": 0.08}}, "lowest of these routes": {"r²SCAN": "by Nb vacancies", "PBEsol": "by Nb vacancies", "RPBE": "by Nb vacancies", "optB86b-vdW": "by Nb vacancies"}}}, "notes_on_the_results": {"doubts": ["The route as an interstitial has doubts, which its own record lists."]}, "run_times": ["r²SCAN relaxation of the perfect supercell, in our DFT code (112 atoms): 61 s on 16 vCPUs (AMD EPYC).", "r²SCAN single points at the full cutoff, on the fine mesh with a search for lower electronic states, and on the coarse mesh, in our DFT code, 8 runs (112 to 113 atoms): 877 to 3,081 s each on 16 vCPUs (AMD EPYC, Intel Xeon).", "single points in PBEsol, RPBE, optB86b-vdW, in our DFT code, 3 runs (112 to 113 atoms): 143 to 942 s each on 8 vCPUs (AMD EPYC).", "relaxations of a reference crystal or molecule in each functional, in our DFT code, 8 runs (1 to 7 atoms): 7 to 106 s each on 8 vCPUs (AMD EPYC).", "a search for single sites' forms with the learned potential PET-OMat-S 1.0, which only proposes structures (112 atoms): 81 s on 4 vCPUs (AMD EPYC).", "r²SCAN relaxations of one site, in our DFT code (112 atoms): 841 s on 8 vCPUs (Intel Xeon).", "a search for forms and paths with the learned potential PET-OMat-S 1.0, which only proposes structures (113 atoms): 3,023 s on 8 vCPUs (Intel Xeon).", "a stretch of the search for the lowest path, which is many r²SCAN relaxations and elastic bands, in our DFT code, 7 runs (113 atoms): 1,342 to 4,176 s each on 16 vCPUs (AMD EPYC, Intel Xeon).", "single points in HSE06, in our DFT code (113 atoms): 51 s on one H100."]}